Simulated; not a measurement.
{"formula": "Li4Mn3V(PO4)4", "space_group": "Pm", "property": "band gap", "method": {"name": "HSE06, without phonons or spin–orbit coupling", "program": "dft", "known_error": "In our tests on 44 magnetic insulators of 3d metals, HSE06 missed the measured gap, mostly an edge of absorption, by 0.7 eV on average, and was usually too wide."}, "notes": ["The least direct gap is taken within one spin.", "Excitations within a partly filled d shell can absorb light far below this gap.", "Coordinates of k are in the reciprocal axes of the conventional cell.", "The remaining notes are on the crystal's structure and ground state.", "r²SCAN+U can choose the wrong magnetic order, or give one to a crystal that really has none."], "caution": "The crystal's structure or ground state is in some doubt; see the notes after the results.", "structure": {"cell": {"a": 4.721, "b": 6.085, "c": 10.415, "beta": 89.95}, "sites": [["Li", "2c", 0, 0.2485, 0], ["Li", "2c", 0.4992, 0.2521, 0.4983], ["Mn", "1a", 0.0286, 0, 0.7187], ["Mn", "1a", 0.4699, 0, 0.2219], ["Mn", "1b", 0.527, 0.5, 0.78], ["V", "1b", 0.9753, 0.5, 0.2766], ["P", "1a", 0.5894, 0, 0.9101], ["P", "1a", 0.9068, 0, 0.4101], ["P", "1b", 0.0881, 0.5, 0.5892], ["P", "1b", 0.4074, 0.5, 0.0936], ["O", "1a", 0.2296, 0, 0.4065], ["O", "1a", 0.2664, 0, 0.9064], ["O", "1a", 0.7116, 0, 0.0474], ["O", "1a", 0.783, 0, 0.5472], ["O", "1b", 0.2099, 0.5, 0.4518], ["O", "1b", 0.2871, 0.5, 0.9562], ["O", "1b", 0.73, 0.5, 0.0978], ["O", "1b", 0.7656, 0.5, 0.5945], ["O", "2c", 0.222, 0.2989, 0.6592], ["O", "2c", 0.2712, 0.2988, 0.1633], ["O", "2c", 0.7223, 0.2017, 0.8407], ["O", "2c", 0.7741, 0.2024, 0.341]], "relaxed_in": "r²SCAN+U (U = 1.7 eV on Mn and 1 eV on V)", "starting_structure": "a calculated one from the Materials Project"}, "values": {"band_gap_eV": 3.67, "gap_type": "between opposite spins", "valence_top_at": "zone-boundary point k = (0.5, 0.5, 0.5)", "conduction_bottom_at": "Γ", "least_direct_gap_eV": 3.81, "least_direct_gap_at": "Γ", "sizes_of_the_largest_moments_within_atomic_spheres_μB": {"Mn": 4.25, "V": 2.29}}, "ground_state": {"method": "r²SCAN+U", "program": "dft", "energy_above_hull_meV_per_atom": 4, "band_gap_eV": 2.72, "magnetic_order": "ferrimagnetic", "kind_of_order_is_decided_in_this_method": false}, "notes_on_the_results": {"notes": ["The valence top is in the minority spin, and the conduction bottom in the other.", "The remaining notes are on the crystal's structure and ground state.", "The magnetic order is undecided, since the lowest states are too close to rank with confidence."]}, "run_times": {"this_property": ["HSE06 single point with band energies (28 atoms, 30 k-points, bands at 6 k-points, spin-polarised): 76 s on 16 vCPUs (Intel Xeon)."]}}